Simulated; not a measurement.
{"formula": "Cd3Te2S", "space_group": "P3m1", "property": "Seebeck coefficient against doping and temperature", "of": {"carriers": "electrons"}, "method": {"name": "Boltzmann equation at a constant relaxation time, on r²SCAN's bands with spin–orbit coupling and without rVV10", "program": "The DFT code and BoltzTraP2 26.3.1", "known_error": "In our tests on 18 doped crystals with gaps under 1 eV in r²SCAN, it missed 76 measured coefficients by 24 μV/K in the median, and nine in ten by under 100. Our checks add no k-points between the lines that a note describes, so a value can occasionally be off by several times what they show, above all where many bands cross near an edge, as in a supercell."}, "notes": ["The undoped values hang on the gap, and the coefficient above all on the assumption that electrons and holes have the same relaxation time. At 300 K they hold only for a perfect crystal, since a real one's defects can outnumber so few carriers.", "Each mass is that of one parabolic band with as many electrons and the same conductivity or Seebeck coefficient. Those are of the electrons alone, and count the undoped crystal's own among them.", "The values without an axis are for grains of all orientations side by side.", "While one sign of carrier conducts, the coefficient depends on how the relaxation time changes with energy, and not on its length. The second set of values has scattering in proportion to the density of states, which in doped crystals missed measurements by more, nearly always falling short, and sometimes had the wrong sign.", "The highest power factor is sought among the dopings of 10¹⁷ to 10²¹ per cm³ that give the coefficient the carriers' own sign, and leave the Fermi level within 0.5 eV of the gap.", "Doping only moves the Fermi level in the static crystal's bands, which is crude at 10²¹ per cm³. Phonon drag and polarons are left out, and whether the crystal can be so doped or so heated isn't calculated.", "The remaining notes are on the crystal's structure and ground state.", "The ground state's two gaps alone don't show whether spin–orbit coupling has inverted the bands.", "Without spin–orbit coupling, a narrow gap in r²SCAN+rVV10 of a compound of Sb, Te, Hg or Tl can be too wide as well as too narrow.", "With spin–orbit coupling a gap in r²SCAN+rVV10 is usually too narrow, unless the bands are inverted, so it needn't be nearer the real one than the gap without."], "caution": "Some of these results are doubtful; see the notes after them.", "values": {"net_doping_per_cm3": [1e+18, 1e+19, 1e+20, 1e+21], "seebeck_coefficient_microvolt_per_K": {"300 K": [-214, -77, -26, null], "600 K": [-274, -143, -51, null], "900 K": [-168, -185, -76, null]}, "seebeck_coefficient_with_scattering_by_density_of_states_microvolt_per_K": {"300 K": [-159, -34, -3, null], "600 K": [-233, -79, -8, null], "900 K": [-204, -118, -16, null]}, "seebeck_coefficient_by_axis_microvolt_per_K": {"a": {"300 K": [-213, -76, -27, null], "600 K": [-259, -142, -54, null], "900 K": [-117, -181, -81, null]}, "c": {"300 K": [-217, -79, -23, null], "600 K": [-306, -144, -46, null], "900 K": [-290, -192, -67, null]}}, "conductivity_over_relaxation_time_1e18_per_ohm_m_s": {"300 K": [0.22, 1.8, 11, null], "600 K": [0.22, 1.7, 11, null], "900 K": [0.51, 1.6, 10, null]}, "conductivity_over_relaxation_time_by_axis_1e18_per_ohm_m_s": {"a": {"300 K": [0.22, 1.8, 11, null], "600 K": [0.22, 1.6, 11, null], "900 K": [0.54, 1.5, 10, null]}, "c": {"300 K": [0.23, 1.9, 11, null], "600 K": [0.22, 1.8, 11, null], "900 K": [0.45, 1.6, 10, null]}}, "undoped_seebeck_coefficient_microvolt_per_K": {"300 K": -249, "600 K": -157, "900 K": -128}, "undoped_seebeck_coefficient_with_scattering_by_density_of_states_microvolt_per_K": {"300 K": -564, "600 K": -301, "900 K": -214}, "undoped_seebeck_coefficient_by_axis_microvolt_per_K": {"a": {"300 K": -117, "600 K": -75, "900 K": -63}, "c": {"300 K": -651, "600 K": -391, "900 K": -305}}, "undoped_conductivity_over_relaxation_time_1e18_per_ohm_m_s": {"300 K": 0.0013, "600 K": 0.089, "900 K": 0.45}, "undoped_conductivity_over_relaxation_time_by_axis_1e18_per_ohm_m_s": {"a": {"300 K": 0.0014, "600 K": 0.099, "900 K": 0.49}, "c": {"300 K": 0.00094, "600 K": 0.07, "900 K": 0.36}}, "undoped_carriers_of_each_sign_per_cm3": {"300 K": 3900000000000000.0, "600 K": 3.5e+17, "900 K": 2.1e+18}, "fermi_level_above_the_conduction_band_bottom_eV": {"300 K": [0.01, 0.13, 0.44, null], "600 K": [-0.05, 0.11, 0.43, null], "900 K": [-0.06, 0.07, 0.41, null]}, "conductivity_mass_in_electron_masses": {"300 K": [0.13, 0.15, 0.26, null], "600 K": [0.15, 0.17, 0.26, null], "900 K": [0.17, 0.19, 0.27, null]}, "seebeck_mass_in_electron_masses": {"300 K": [0.11, 0.12, 0.18, null], "600 K": [0.12, 0.13, 0.19, null], "900 K": [0.14, 0.14, 0.19, null]}, "highest_power_factor_over_relaxation_time_1e10_W_per_m_K2_s": {"300 K": 1.2, "600 K": 3.5, "900 K": 6.5}, "doping_at_that_power_factor_per_cm3": {"300 K": 3e+18, "600 K": 1e+19, "900 K": 4e+19}, "seebeck_coefficient_at_that_power_factor_microvolt_per_K": {"300 K": -135, "600 K": -124, "900 K": -117}, "gap_of_these_bands_eV": 0.34}, "structure": {"cell": {"a": 4.448, "c": 10.931}, "sites": [["Cd", "1a", 0, 0, 0], ["Cd", "1b", "1/3", "2/3", 0.356], ["Cd", "1c", "2/3", "1/3", 0.6456], ["Te", "1a", 0, 0, 0.7436], ["Te", "1b", "1/3", "2/3", 0.0978], ["S", "1c", "2/3", "1/3", 0.4141]], "relaxed_in": "r²SCAN+rVV10", "starting_structure": "a calculated one from the Alexandria database"}, "ground_state": {"method": "r²SCAN+rVV10", "program": "dft", "energy_above_hull_meV_per_atom": 45, "magnetic_order": "none"}, "notes_on_the_results": {"notes": ["The undoped crystal's own electrons and holes change the coefficient by 10 μV/K or more up to 10¹⁸ per cm³ at 600 K and up to 10¹⁹ at 900 K, and the second set's often at heavier doping and lower temperature too. Those values hang on the gap, and on giving electrons and holes the same relaxation time. r²SCAN usually makes a gap too narrow. HSE06 gives these bands a gap of 0.70 eV.", "The bands have a gap of 0.34 eV, against a gap of 0.60 eV without spin–orbit coupling.", "Within 0.3 eV of their bottom, the conduction bands have minima at Γ (one valley).", "The sums count the calculated bands' states within 1.2 eV of the band edges, with BoltzTraP2's limit on the Fermi function's argument (fd._FD_XMAX) set to 60. For the second set, our script finds the mean squared velocity at each energy in bins of 0.005 meV, on up to eight randomly shifted k-meshes.", "BoltzTraP2 interpolated the bands from 248 k-points that symmetry leaves distinct, and misses further points near the edges by about 1 meV. The crystal's lattice planes lie up to 10.9 Å apart, so each k-point near a band edge was put on a line of 12 across the zone, at right angles to those planes. As a check, the sums were repeated with lines of half as many, and with a Fourier series that is smoother from one line to the next, each time with other random shifts. That changes the given tables of Seebeck coefficients and conductivities by 1% or less, with a coefficient's size taken as at least 86 μV/K and at most 500.", "A null Seebeck coefficient at one doping is where the Fermi level would lie over 0.5 eV beyond the gap, which wasn't calculated."]}, "run_times": {"this_property": ["r²SCAN single point, 2 runs (6 atoms): 7 s (243 k-points) and 10 s (75 k-points) on 4 vCPUs.", "r²SCAN single point with band energies, 2 runs (6 atoms, 144 k-points): 7 s (bands at 3 k-points) and 10 s (bands at 69 k-points) on 4 vCPUs.", "r²SCAN+SOC single point with band energies, 5 runs (6 atoms, 144 k-points): from 17 s (bands at 16 k-points) to 3.2 min (bands at 155 k-points) on 4 vCPUs, summing to 8.2 min.", "BoltzTraP2, band interpolation and Boltzmann transport, 3 runs (6 atoms, 12 bands): from 20 s (248 irreducible k-points) to 23 s (191 irreducible k-points) on 4 vCPUs (AMD EPYC), summing to 65 s.", "BoltzTraP2, band interpolation and search for valleys (6 atoms, 12 bands, 99 irreducible k-points): 7 s on 4 vCPUs (Intel Xeon).", "Together these used 40 vCPU-minutes."]}}